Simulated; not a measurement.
{"formula": "C32H32N2", "space_group": "P-1", "property": "band gap under pressure", "method": {"name": "r²SCAN+rVV10, from cells of slightly less and more volume with the shape and atoms relaxed, at 0 K", "program": "dft", "known_error": "In our tests of r²SCAN on nine mostly stiff crystals without moments, the gap's dE/d ln V was on average 1.0 eV from the measured one and its dE/dP 7 meV per GPa, though a soft crystal's error per GPa can be many times that."}, "notes": ["Its molecules, chains or layers are only weakly bound to one another, so the modulus, and any slope per GPa, is rough.", "The remaining notes are on the crystal's structure and ground state.", "In a crystal of molecules, the gap in r²SCAN+rVV10 was typically 35 to 45% narrower than by G₀W₀ in our tests."], "caution": "Some of these results are doubtful; see the notes after them.", "values": {"gap_slope_with_pressure_meV_per_GPa": -69.0, "gap_slope_with_log_volume_eV": 0.92, "least_direct_gap_slope_with_log_volume_eV": 0.83, "hydrostatic_bulk_modulus_GPa": 13.4}, "structure": {"cell": {"a": 7.4, "b": 7.365, "c": 11.28, "alpha": 89.38, "beta": 101.69, "gamma": 112.68}, "sites": [["C", "2i", 0.0048, 0.0777, 0.0425], ["C", "2i", 0.0168, 0.3761, 0.2076], ["C", "2i", 0.1146, 0.3837, 0.7385], ["C", "2i", 0.1352, 0.6907, 0.8994], ["C", "2i", 0.1389, 0.8383, 0.9763], ["C", "2i", 0.1577, 0.1517, 0.1469], ["C", "2i", 0.1639, 0.2963, 0.2268], ["C", "2i", 0.1696, 0.5717, 0.4025], ["C", "2i", 0.2463, 0.002, 0.6183], ["C", "2i", 0.2923, 0.6046, 0.9277], ["C", "2i", 0.2844, 0.0784, 0.5083], ["C", "2i", 0.3176, 0.5206, 0.8122], ["C", "2i", 0.3756, 0.7159, 0.392], ["C", "2i", 0.3963, 0.069, 0.7232], ["C", "2i", 0.4155, 0.7902, 0.2822], ["C", "2i", 0.4723, 0.219, 0.5037], ["H", "2i", 0.0487, 0.2546, 0.7893], ["H", "2i", 0.1316, 0.3282, 0.6537], ["H", "2i", 0.1171, 0.6403, 0.4663], ["H", "2i", 0.1008, 0.8909, 0.6232], ["H", "2i", 0.1837, 0.4411, 0.4447], ["H", "2i", 0.1694, 0.0258, 0.4256], ["H", "2i", 0.2635, 0.8918, 0.0541], ["H", "2i", 0.2763, 0.097, 0.168], ["H", "2i", 0.2479, 0.4867, 0.9894], ["H", "2i", 0.2871, 0.3505, 0.3048], ["H", "2i", 0.2979, 0.736, 0.2009], ["H", "2i", 0.4164, 0.441, 0.833], ["H", "2i", 0.3857, 0.6412, 0.7571], ["H", "2i", 0.365, 0.0116, 0.8091], ["H", "2i", 0.4351, 0.7173, 0.9759], ["H", "2i", 0.5049, 0.2744, 0.4175], ["N", "2i", 0.0174, 0.5107, 0.2921]], "relaxed_in": "r²SCAN+rVV10", "starting_structure": "a measured one from the Crystallography Open Database"}, "ground_state": {"method": "r²SCAN+rVV10", "program": "dft", "energy_above_hull_meV_per_atom": 135, "band_gap_eV": 2.55, "magnetic_order": "none"}, "notes_on_the_results": {"notes": ["With 2% less and more volume (steps of 0.02 in ln V), and the shape and atoms relaxed, the pressure changes by +0.29 and −0.24 GPa, which is a bulk modulus of 13.4 GPa. Each 1% of volume changes a by 0.35%, b by 0.45% and c by 0.23%, and the angles too.", "The r²SCAN+rVV10 gap changes by −19 meV when squeezed and by +18 meV when stretched, so dE/d ln V is 0.92 eV and dE/dP is −69.0 meV per GPa.", "The least direct gap changes by −17 meV when squeezed and by +16 meV when stretched, so its dE/d ln V is 0.83 eV and its dE/dP is −61.9 meV per GPa.", "A slope of under 1 eV in the volume is within the method's error, so even its sign is unsure.", "The remaining notes are on the crystal's structure and ground state.", "Its volume ends 7% smaller than in the measured structure from which it began. The calculation leaves out thermal and zero-point expansion."]}, "run_times": {"this_property": ["r²SCAN+rVV10 relaxation in a fixed cell, 11 runs (66 atoms, 75 k-points): from 34 s (1 step) to 2.0 min (8 steps) on 16 vCPUs (Intel Xeon), summing to 14 min.", "r²SCAN+rVV10 single point with band energies, 3 runs (66 atoms, 18 k-points, bands at 38 k-points): 15 to 23 s each on 16 vCPUs (Intel Xeon), summing to 54 s.", "Together these used 3.9 vCPU-hours."]}}